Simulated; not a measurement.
{"formula": "C38H32O4Si4", "space_group": "P-1", "property": "Bader charges", "method": {"name": "r²SCAN+rVV10, with Bader's analysis of the density", "program": "our DFT code", "known_error": "In our tests on over 100 crystals, our DFT code's and VASP's mean charges of an element differed by 0.01 e in the median, and by about 0.3 e at most, in perchlorates, where our DFT code's match a calculation with all the electrons."}, "notes": ["Sites are numbered by element in the order of the structure's list, and are given only where an element's atoms differ by 0.05 e or more.", "A Bader charge is not an oxidation state: in a salt it's usually smaller, and in an alloy it also counts how the atoms share the space.", "Our own script averages the atoms' charges, and gives any maximum of the density on a bond between two like atoms of a non-metal or metalloid to those atoms.", "The remaining notes are on the crystal's structure and ground state.", "In a crystal of molecules, the gap in r²SCAN+rVV10 was typically 35 to 45% narrower than by G₀W₀ in our tests."], "structure": {"cell": {"a": 8.569, "b": 8.6, "c": 10.785, "alpha": 89.5, "beta": 81.22, "gamma": 78.24}, "sites": [["H", "2i", -0.0094, 0.5188, 0.296], ["H", "2i", 0.0253, 0.6945, 0.8936], ["H", "2i", 0.2074, 0.3441, 0.0255], ["H", "2i", 0.2445, 0.5843, 0.1919], ["H", "2i", 0.258, 0.4936, 0.5093], ["H", "2i", 0.2557, 0.0763, 0.4135], ["H", "2i", 0.2776, 0.7765, 0.8101], ["H", "2i", 0.2784, 0.5647, 0.6576], ["H", "2i", 0.2898, 0.9897, 0.1647], ["H", "2i", 0.3756, 0.6382, 0.5203], ["H", "2i", 0.3919, 0.164, 0.5819], ["H", "2i", 0.413, 0.9211, 0.9445], ["H", "2i", 0.4302, 0.7216, 0.3009], ["H", "2i", 0.4749, 0.3706, 0.9197], ["H", "2i", 0.5039, 0.3985, 0.1994], ["H", "2i", 0.5091, 0.1432, 0.3101], ["Si", "2i", 0.0382, 0.0947, 0.6866], ["Si", "2i", 0.0869, 0.7601, 0.5584], ["C", "2i", 0.0108, 0.7978, 0.0779], ["C", "2i", 0.0823, 0.7577, 0.9545], ["C", "2i", 0.0859, 0.882, 0.1551], ["C", "2i", 0.1035, 0.4354, 0.2994], ["C", "2i", 0.1034, 0.293, 0.3632], ["C", "2i", 0.1461, 0.2369, 0.864], ["C", "2i", 0.1972, 0.1872, 0.7372], ["C", "2i", 0.2263, 0.8028, 0.9075], ["C", "2i", 0.231, 0.9245, 0.1067], ["C", "2i", 0.2469, 0.473, 0.2405], ["C", "2i", 0.2452, 0.3057, 0.9282], ["C", "2i", 0.2519, 0.1887, 0.3657], ["C", "2i", 0.2653, 0.5996, 0.5613], ["C", "2i", 0.3011, 0.8857, 0.9827], ["C", "2i", 0.3498, 0.2027, 0.679], ["C", "2i", 0.3926, 0.3684, 0.2448], ["C", "2i", 0.3955, 0.2257, 0.3072], ["C", "2i", 0.3966, 0.3208, 0.8681], ["C", "2i", 0.4503, 0.2682, 0.7443], ["O", "2i", 0.0667, 0.8094, 0.4142], ["O", "2i", 0.1161, 0.9161, 0.6307]], "relaxed_in": "r²SCAN+rVV10", "starting_structure": "a measured one from the Crystallography Open Database"}, "values": {"mean_charges_e": {"H": 0.05, "Si": 3.16, "C": -0.19, "O": -1.69}, "charges_of_unlike_sites_e": {"C1": -0.04, "C2": -0.03, "C3": -0.73, "C4": -0.06, "C5": -0.71, "C6": -0.04, "C7": -0.72, "C8": -0.04, "C9": -0.03, "C10": -0.05, "C11": -0.04, "C12": -0.07, "C13": -0.84, "C14": -0.04, "C15": -0.04, "C16": -0.05, "C17": -0.05, "C18": -0.04, "C19": -0.05}, "mean_basin_volumes_Å3": {"H": 7.0, "Si": 3.6, "C": 11.9, "O": 18.0}}, "ground_state": {"method": "r²SCAN+rVV10", "program": "our DFT code", "energy_above_hull_meV_per_atom": 150, "magnetic_order": "none"}, "run_times": {"this_property": ["Our DFT code, r²SCAN+rVV10 single point with Bader charges (78 atoms, 60 k-points): 29 s on 16 vCPUs (AMD EPYC)."]}}